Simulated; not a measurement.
{"formula": "MnCu7", "space_group": "Fm-3m", "property": "pair of antisites", "of": {"defect": "Cu and Mn on each other's sites", "charge": 0}, "method": {"name": "r²SCAN supercell, relaxed in a fixed cell", "program": "dft", "known_error": "It wasn't checked against measurement; in seven tests a larger cell changed it by up to 0.34 eV, and may change it by more where the two atoms aren't neighbours or leave their sites."}, "notes": ["Two nearby atoms of unlike elements, from among Cu and Mn, were exchanged in an antiferromagnetic supercell of 64 atoms that repeats every 10.2 Å, and all atoms were relaxed in the fixed cell.", "An element's sites are numbered in the order in which the structure lists them.", "The remaining notes are on the crystal's structure and ground state.", "r²SCAN can give a metal moments that are too large, or that the real one lacks, and can choose the wrong order."], "caution": "The crystal's structure or ground state is in some doubt; see the notes after the results.", "structure": {"cell": {"a": 7.248}, "sites": [["Mn", "4a", 0, 0, 0], ["Cu", "4b", 0.5, 0.5, 0.5], ["Cu", "24d", 0, 0.25, 0.25]], "relaxed_in": "r²SCAN", "starting_structure": "an ordered model of a disordered alloy, made by putting other elements into a structure from the Materials Project or the Crystallography Open Database and relaxing it with the learned potential PET-OMat"}, "values": {"energy_to_exchange_two_nearby_atoms_eV": -0.23}, "ground_state": {"method": "r²SCAN", "program": "dft", "energy_above_hull_meV_per_atom": 37, "magnetic_order": "antiferromagnetic"}, "notes_on_the_results": {"notes": ["The cheapest pair is Cu1–Mn (3.64 Å), whose exchange takes −0.23 eV. Since that is below zero, the crystal is lower with some atoms exchanged than in this order.", "The mean distance to the atoms that were nearest to each site goes from 2.56 to 2.59 Å with Mn on Cu1's site (12 Cu) and from 2.56 to 2.54 Å with Cu on Mn's site (12 Cu).", "The exchanged atoms' moments: Mn +3.9 μB, against −3.9 on its own site. Each is counted in a sphere whose size follows the atom's shortest bond, so part of a change can come from that. It has a net moment of 8.52 μB.", "The final run's finer k-points lowered the swap's energy by 0.10 eV, which is included. A learned potential (PET-OMat) gave DFT its first guesses, and found no other low minimum by pushing the atoms around this pair, leaving aside any in which it goes back. Also relaxed: Cu2–Mn (2.56 Å), 0.01 eV higher; Cu1–Mn (3.62 Å), 0.02 eV higher; Cu2–Mn (2.57 Å), 0.08 eV higher.", "The remaining notes are on the crystal's structure and ground state.", "In its magnetic order, a distortion strains the crystal by up to 0.5%, which is averaged out in the structure that is given."]}, "run_times": {"this_property": ["The learned potential PET-OMat, relaxations of a supercell with an antisite pair (64 atoms, 4 defect positions): 26 s on 16 vCPUs (AMD EPYC).", "r²SCAN relaxation in a fixed cell, 7 runs (64 atoms, 3×3×3 k-mesh, spin-polarised, 4 steps): 86 s to 3.2 min each on 16 vCPUs (AMD EPYC), summing to 16 min.", "r²SCAN single point, 16 runs (spin-polarised): from 27 s (16 atoms, 800 k-points) to 14 min (64 atoms, 200 k-points) on 16 vCPUs (AMD EPYC), summing to 52 min.", "r²SCAN single point (16 atoms, 108 k-points, spin-polarised): 19 s on 4 vCPUs (AMD EPYC).", "r²SCAN single point (64 atoms, 200 k-points, spin-polarised): 7.7 min on 32 vCPUs (AMD EPYC).", "Together these used 23 vCPU-hours.", "Its runs, timed or not, include those on the perfect crystal."]}}